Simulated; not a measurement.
{"formula": "MgFe4Rh5", "space_group": "P4/mmm", "property": "magnetocrystalline anisotropy and orbital moments", "method": {"name": "r²SCAN with spin–orbit coupling, in the projected form, by second variation, summed by tetrahedra", "program": "dft", "known_error": "On 20 ferromagnetic metals in our tests, given their measured structures and orders, it had the measured easy direction for 16 and the anisotropy constant within a factor of two for 10, but another order can reverse its sign. r²SCAN has no unique form for spins that can tilt. On 60 random magnets with small cells, in the DFT code but with smearing, older PAW data and coarser k-meshes, the spin–orbit part in its multicollinear form, which we trust less, differed from the projected form's by a median of 21%, and had the other sign for 6. In the projected form, second variation came within 10% of self-consistent runs for 56 of the 58 of those that had both."}, "notes": ["The anisotropy is for 0 K, and includes the dipolar energy. We haven't tested the orbital moments against measurements.", "An element's sites are numbered as they come in the structure.", "The remaining notes are on the crystal's structure and ground state.", "r²SCAN puts the magnetic metals Cr, Fe and Co too low in energy beside many of their compounds, so one that has been made can seem unstable, most of all where that element is among its competing phases.", "r²SCAN can give a metal moments that are too large, or that the real one lacks, and can choose the wrong order."], "caution": "The crystal's structure or ground state is in some doubt; see the notes after the results.", "structure": {"cell": {"a": 3.007, "c": 15.155}, "sites": [["Mg", "1a", 0, 0, 0], ["Fe", "2g", 0, 0, 0.202], ["Fe", "2g", 0, 0, 0.4011], ["Rh", "1d", 0.5, 0.5, 0.5], ["Rh", "2h", 0.5, 0.5, 0.1107], ["Rh", "2h", 0.5, 0.5, 0.3038]], "relaxed_in": "r²SCAN", "starting_structure": "a calculated one from the Alexandria database"}, "values": {"anisotropy_constant_MJ_per_m3": -0.36, "anisotropy_energy_meV_per_magnetic_atom": -0.076, "easy_plane_at_right_angles_to": "c", "direction_is_clear_of_the_k_point_error": true, "field_that_turns_it_out_of_the_plane_T": 0.58, "spin_magnetisation_T": 1.54, "orbital_moments_μB": {"spins along c": {"Fe1": 0.06, "Fe2": 0.064, "Rh1": 0.068, "Rh2": 0.054, "Rh3": 0.068}, "spins along a": {"Fe1": 0.06, "Fe2": 0.067, "Rh1": 0.068, "Rh2": 0.051, "Rh3": 0.067}}}, "ground_state": {"method": "r²SCAN", "program": "dft", "energy_above_hull_meV_per_atom": 5, "magnetic_order": "ferromagnetic"}, "notes_on_the_results": {"notes": ["Spin–orbit coupling is added to the collinear state by second variation. In r²SCAN the spin moments within atomic spheres are Mg −0.04, Fe1 3.46, Fe2 3.46, Rh1 1.11, Rh2 0.78, Rh3 1.10 μB. The magnetic atoms are taken to be those of Fe1 and Fe2.", "The spins lie in the plane at right angles to c. Along c they cost 0.076 meV per magnetic atom more, so K = −0.357 MJ/m³, to within about 0.020 from the k-points and how they are summed.", "In meV per magnetic atom, the energy along a less that along c is made of −0.034 from spin–orbit coupling in second variation with smearing, −0.002 from removing the smearing and −0.041 from the dipolar fields between the atoms (without a sample's shape). Half the change in each element's spin–orbit energy is Mg +0.000, Fe −0.006, Rh −0.026. That splits what two elements cause together equally between them, and would add up to the first part if second order were exact.", "Orbital moments are means over a site's atoms, projected on orthogonalised (Löwdin) atomic orbitals, in second variation, and positive where parallel to the atom's spin.", "As a magnet it has no easy axis, and so no magnetic hardness.", "The dipolar part is summed over the spin density of the run without spin–orbit coupling. It leaves out each atom's field on itself, taking an atom to be all the points that lie nearest to it. With touching spheres as the atoms, it would be −0.040 meV per magnetic atom, in place of −0.041.", "In its projected form, r²SCAN sees the spin density only along the direction that is being tested, so a tilt of the spins away from that direction has no exchange field.", "The finest k-mesh has 7,776 points. The directions' energies are summed on it by tetrahedra, which have no smearing but converge more slowly with the k-mesh. The density, the spin and orbital moments and the elements' shares have a Gaussian smearing of 0.1 eV. The PAW data and the cutoff, of 561 eV, are the defaults of the DFT code.", "The remaining notes are on the crystal's structure and ground state.", "The ground state leaves out spin–orbit coupling, which is strong on Rh, and can change or remove the moments, and with them the order and any gap."]}, "run_times": {"this_property": ["r²SCAN single point (10 atoms, 288 k-points, spin-polarised): 20 s on 4 vCPUs (Intel Xeon).", "NumPy and SciPy, dipolar sum over the spin density: 4 s on 4 vCPUs (Intel Xeon).", "r²SCAN single point with force-theorem magnetic anisotropy, continued from the converged state, 2 runs (10 atoms, 288 k-points, spin-polarised): 3.0 min (2,304-point k-mesh for the non-self-consistent bands) and 7.5 min (7,776-point k-mesh for the non-self-consistent bands) on 4 vCPUs (Intel Xeon).", "Together these used 44 vCPU-minutes."]}}